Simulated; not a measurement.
{"formula": "BeP2", "space_group": "C2/c", "property": "band gap under pressure", "method": {"name": "r²SCAN, from cells of slightly less and more volume with the shape and atoms relaxed, at 0 K", "program": "dft", "known_error": "In our tests of r²SCAN on nine mostly stiff crystals without moments, the gap's dE/d ln V was on average 1.0 eV from the measured one and its dE/dP 7 meV per GPa, though a soft crystal's error per GPa can be many times that."}, "structure": {"cell": {"a": 10.04, "b": 10.04, "c": 7.923, "beta": 108.42}, "sites": [["Be", "8f", 0.0835, 0.1865, 0.0766], ["Be", "8f", 0.1703, 0.4394, 0.4268], ["P", "4e", 0, 0.0669, 0.25], ["P", "4e", 0, 0.5578, 0.25], ["P", "8f", 0.0807, 0.312, 0.5796], ["P", "8f", 0.166, 0.064, 0.9159], ["P", "8f", 0.2463, 0.3122, 0.2531]], "relaxed_in": "r²SCAN", "starting_structure": "a calculated one from the Materials Project"}, "values": {"gap_slope_with_pressure_meV_per_GPa": -13.5, "gap_slope_with_log_volume_eV": 1.28, "least_direct_gap_slope_with_log_volume_eV": 1.13, "hydrostatic_bulk_modulus_GPa": 94.7}, "ground_state": {"method": "r²SCAN", "program": "dft", "energy_above_hull_meV_per_atom": 0, "band_gap_eV": 1.06, "magnetic_order": "none"}, "notes_on_the_results": {"notes": ["With 2% less and more volume (steps of 0.02 in ln V), and the shape and atoms relaxed, the pressure changes by +1.97 and −1.82 GPa, which is a bulk modulus of 94.7 GPa. Each 1% of volume changes a by 0.34%, b by 0.34% and c by 0.33%, and the angles too.", "The r²SCAN gap changes by −26 meV when squeezed and by +25 meV when stretched, so dE/d ln V is 1.28 eV and dE/dP is −13.5 meV per GPa.", "The least direct gap changes by −24 meV when squeezed and by +22 meV when stretched, so its dE/d ln V is 1.13 eV and its dE/dP is −11.9 meV per GPa.", "The remaining notes are on the crystal's structure and ground state.", "At its size, the gap in r²SCAN is typically 20 to 40% too narrow, by our tests, and can be under half the real one."]}, "run_times": {"this_property": ["r²SCAN relaxation in a fixed cell, 7 runs (24 atoms, 96 k-points): from 11 s (1 step) to 29 s (5 steps) on 16 vCPUs (AMD EPYC), summing to 2.6 min.", "r²SCAN single point with band energies, 3 runs (24 atoms, 32 k-points, bands at 36 k-points): 4 to 7 s each on 16 vCPUs (AMD EPYC), summing to 17 s.", "Together these used 46 vCPU-minutes."]}}